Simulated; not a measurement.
{"formula": "Na2Cd(SO4)2", "space_group": "C2/c", "property": "elastic stiffness", "method": {"name": "r²SCAN, from the stresses under strains of about 1% with the atoms relaxed, at 0 K", "program": "dft", "known_error": "In our tests of r²SCAN on semiconductors and insulators without moments, the bulk modulus was typically 6% from the measured one (167 crystals), and the shear modulus 4%, mostly too high (57)."}, "notes": ["The constants are the independent ones, in Voigt's notation, with x along a and y in the plane of a and b.", "The first three moduli are a polycrystal's, as Hill's means of Reuss's and Voigt's bounds, and they give the sound speeds and the Debye temperature. The hydrostatic bulk modulus is a single crystal's, in the limit of zero pressure. The minimum conductivity is Cahill's estimate of what vibrations alone would carry in the same solid fully disordered, at high temperature, and isn't the crystal's.", "An elastically stable crystal can still have unstable vibrations.", "The remaining notes are on the crystal's structure and ground state.", "The gap in r²SCAN is typically 20 to 30% too narrow, by our tests."], "structure": {"cell": {"a": 10.005, "b": 8.211, "c": 8.606, "beta": 113.86}, "sites": [["Na", "8f", 0.1379, 0.0551, 0.436], ["Cd", "4e", 0, 0.5657, 0.25], ["S", "8f", 0.1895, 0.2866, 0.1883], ["O", "8f", 0.1157, 0.1283, 0.1336], ["O", "8f", 0.1363, 0.4106, 0.0524], ["O", "8f", 0.1497, 0.2288, 0.7527], ["O", "8f", 0.1587, 0.3461, 0.3348]], "relaxed_in": "r²SCAN", "starting_structure": "a measured one from the Crystallography Open Database"}, "values": {"bulk_modulus_GPa": 47.8, "shear_modulus_GPa": 25.5, "young_modulus_GPa": 65.0, "poisson_ratio": 0.27, "elastically_stable": true, "elastic_constants_GPa": {"C11": 78.8, "C12": 34.3, "C13": 28.3, "C22": 88.0, "C23": 41.1, "C33": 76.3, "C44": 31.3, "C55": 21.1, "C66": 36.5, "C15": 15.6, "C25": 2.0, "C35": 5.2, "C46": -0.9}, "density_g_per_cm3": 3.6, "hydrostatic_bulk_modulus_GPa": 45.6, "bulk_modulus_bounds_GPa": [45.6, 50.1], "shear_modulus_bounds_GPa": [23.9, 27.1], "universal_anisotropy_index": 0.75, "bulk_over_shear_modulus": 1.87, "young_moduli_along_x_y_z_GPa": [53.5, 59.4, 54.7], "linear_compressibilities_along_x_y_z_per_TPa": [10.1, 3.98, 7.9], "longitudinal_sound_speed_km_per_s": 4.77, "transverse_sound_speed_km_per_s": 2.66, "mean_sound_speed_km_per_s": 2.96, "debye_temperature_K": 381, "minimum_lattice_thermal_conductivity_W_per_m_K": 1.0}, "ground_state": {"method": "r²SCAN", "program": "dft", "energy_above_hull_meV_per_atom": 0, "magnetic_order": "none"}, "run_times": {"this_property": ["r²SCAN relaxation in a fixed cell for the elastic constants, 9 runs (26 atoms, 60 k-points): from 12 s (3 steps) to 24 s (6 steps) on 16 vCPUs (AMD EPYC), summing to 2.6 min."]}}